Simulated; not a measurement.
{"formula": "ZnAu2F8", "space_group": "P2_1/c", "property": "point defect", "of": {"defect": "In on Zn's site"}, "method": {"name": "HSE06 supercell at one k-point, with the atoms held where r²SCAN left them after a search in PBEsol, and corrected for its size", "program": "VASP 6.6.1, with our DFT code for the band gap and the permittivities, and pydefect 0.10.1 for the correction"}, "notes": ["Charges from +1 to −1 were calculated, in a supercell of 88 atoms whose images lie 11.0 Å apart. There, at one mean-value k-point, away from Γ, VASP relaxed 13 defect structures with PBEsol, and then, with r²SCAN, the best at each charge that the defect held. A relaxation stops, often at its first step in the second functional, once it is predicted to gain under 4 meV more in the first or 8 meV in the second, and that gain is counted. One that runs out of steps may have up to 50 meV left. The size correction (after Kumagai and Oba) uses a static permittivity of 4.1 to 6.7 by axis.", "The remaining notes are on the crystal's structure and ground state.", "In our tests on compounds of Rh, Ir, Pd, Pt or Au with oxygen or a halogen, the gap in r²SCAN was typically 30 to 50% narrower than HSE06's, which may itself be too wide."], "caution": "Some of these results are doubtful; see the notes after them.", "structure": {"cell": {"a": 5.517, "b": 5.509, "c": 10.777, "beta": 109.73}, "sites": [["Zn", "2a", 0, 0, 0], ["Au", "4e", 0.3673, 0.2057, 0.3367], ["F", "4e", 0.0674, 0.1004, 0.1914], ["F", "4e", 0.1657, 0.2052, 0.4561], ["F", "4e", 0.329, 0.6902, 0.5199], ["F", "4e", 0.4357, 0.7006, 0.2783]], "relaxed_in": "r²SCAN", "starting_structure": "a measured one from the Crystallography Open Database"}, "values": {"stable_charges": null, "transition_levels": null}, "ground_state": {"method": "r²SCAN", "program": "our DFT code", "energy_above_hull_meV_per_atom": 0, "magnetic_order": "none"}, "notes_on_the_results": {"notes": ["VASP then ran HSE06 on three of the defect's structures and on the perfect cell, with the atoms held. Those are the states that were stable in r²SCAN or might become so, and the hybrid hasn't tested any other charge. The valence-band top is the perfect cell's highest level, moved by r²SCAN's step from its k-point to the true top, and the gap of 3.9 eV is HSE06's by our DFT code. These values leave out spin–orbit coupling, which narrows the ground state's gap by 0.09 eV.", "Its levels in HSE06 aren't settled, since not every run finished soundly.", "Counting from the valence-band top, the study from r²SCAN's energies, in the same gap, has (+1/0) at 2.46 eV.", "These further numbers aren't settled. By HSE06's own states, at +1 and 0, (+1/0) lies 1.45 eV below the conduction-band bottom.", "The remaining notes are on the crystal's structure and ground state.", "Learned potentials relaxed some other structures of this formula and put them higher, and DFT didn't calculate them, so one may still be lower."], "on_the_method": {"known_error": "Twenty donors' levels were 0.13 eV from measured ones on average, but the eight deeper than 0.1 eV were 0.3 off and the worst 1.2."}}, "run_times": {"this_property": ["Our DFT code, r²SCAN single point (22 atoms, 36 k-points): 16 s on 4 vCPUs (AMD EPYC).", "Our DFT code, HSE06 single point with band energies (22 atoms, 32 k-points, bands at 1 k-point): 2.0 min on 16 vCPUs (AMD EPYC).", "Our DFT code, r²SCAN single point with band energies (22 atoms, 72 k-points, bands at 4 k-points): 27 s on 4 vCPUs (AMD EPYC).", "Our DFT code, r²SCAN DFPT Γ-point phonons, permittivity and Born charges with their ground state (22 atoms, 48 k-points, further k-points of its own for the field's response): 1.8 min on 16 vCPUs (AMD EPYC).", "pydefect, finite-size charge corrections, 13 runs: 2 to 4 s each on 4 vCPUs, summing to 37 s.", "Its runs, timed or not, include those on the perfect crystal, and the semilocal search for the defect's structures."]}}